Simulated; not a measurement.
{"formula": "BaPt2InGa", "space_group": "P4/nmm", "property": "electric field gradients and quadrupole couplings", "method": {"name": "r²SCAN", "program": "dft", "known_error": "These runs use's own PAW data, which differ from the ground state's."}, "notes": ["The gradients are for atoms at rest. Vzz is the tensor's principal value of largest size. A coupling is the size of eQVzz/h, for the isotope's tabulated quadrupole moment Q (Stone, IAEA, INDC(NDS)-0833, 2021). A site's number counts its element's sites in the structure's order.", "Spin–orbit coupling is left out, which can move the gradients at and beside Pt and In. In our tests it moved some heavy elements' by next to nothing, and Bi's in Bi₂Se₃ by over half."], "caution": "Some of these results are doubtful; see the notes after them.", "structure": {"origin_choice": 2, "cell": {"a": 4.595, "c": 10.652}, "sites": [["Ba", "2c", 0.25, 0.25, 0.2341], ["Pt", "2a", 0.75, 0.25, 0], ["Pt", "2c", 0.25, 0.25, 0.648], ["In", "2b", 0.75, 0.25, 0.5], ["Ga", "2c", 0.25, 0.25, 0.8906]], "relaxed_in": "r²SCAN", "starting_structure": "a calculated one from the Open Quantum Materials Database"}, "values": {"sites": {"Ba": {"Vzz_1e21_V_per_m2": 2.72, "asymmetry": 0.0, "isotope": "137Ba", "quadrupole_coupling_size_MHz": 15.5, "highest_NQR_line_MHz": 7.76}, "Pt1": {"Vzz_1e21_V_per_m2": 24.2, "asymmetry": 0.0, "Vzz_axis": "along c"}, "Pt2": {"Vzz_1e21_V_per_m2": -15.7, "asymmetry": 0.0, "Vzz_axis": "along c (towards a neighbouring Ga)"}, "In": {"Vzz_1e21_V_per_m2": -1.02, "asymmetry": 0.0, "isotope": "115In", "quadrupole_coupling_size_MHz": 19.1, "highest_NQR_line_MHz": 3.18}, "Ga": {"Vzz_1e21_V_per_m2": -3.69, "asymmetry": 0.0, "isotope": "69Ga", "quadrupole_coupling_size_MHz": 15.3, "highest_NQR_line_MHz": 7.63}}}, "ground_state": {"method": "r²SCAN", "program": "dft", "energy_above_hull_meV_per_atom": 2, "magnetic_order": "none"}, "notes_on_the_results": {"notes": ["By Löwdin's projections in the DFT code, Pt1's d orbitals hold 9.08 electrons, and dxy + dx²−y² − (dxz + dyz)/2 − dz² is −0.09, with z along the axis of Vzz; Pt2's d orbitals hold 9.12 electrons, and dxy + dx²−y² − (dxz + dyz)/2 − dz² is +0.05, with z along the axis of Vzz. These counts move charge from anions to cations, so they compare only between sites with like neighbours, and to about 0.03 electron. A positive imbalance makes Vzz more positive, but uneven p orbitals, which aren't counted, often outweigh it.", "The gradient at Pt1 and Pt2 is what is left of large parts that cancel.", "At Ba, In and Ga, a coarser mesh of k-points may change the gradient by up to a quarter, or by 0.04 × 10²¹ V/m² where it is small.", "We haven't compared a gradient at Pt1 and Pt2 with measurement, so the known error doesn't cover it."]}, "run_times": {"this_property": ["r²SCAN single point with electric field gradients (10 atoms, 1,690 k-points): 77 s on 4 vCPUs (Intel Xeon).", "r²SCAN single point with electric field gradients on a coarser k-mesh as a check (10 atoms, 784 k-points): 46 s on 4 vCPUs (Intel Xeon).", "r²SCAN single point (10 atoms, 384 k-points): 32 s on 4 vCPUs (AMD EPYC).", "Together these used 10 vCPU-minutes."]}}